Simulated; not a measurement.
{"formula": "MnNi", "space_group": "Pm-3m", "property": "magnetic moments under pressure", "method": {"name": "r²SCAN, from cells of slightly less and more volume with the shape and atoms relaxed, at 0 K", "program": "dft", "known_error": "In our tests of r²SCAN on three strongly magnetic metals, the net moment's fall with pressure was within 12% of the measured one in two of them, but three times too small in YFe₂, and in 29 crystals whose d ln m/d ln V was 1 or more, another meta-GGA found no magnetic order in half, and typically differed by a factor of two in the rest."}, "notes": ["r²SCAN can give V, Cr or Mn moments that are too large, or that the real metal lacks, and may then make it far too soft. In one test, on ten metals in which a third or more of the atoms were of those elements and had at least 1 μB, three bulk moduli were 24 to 43% below the measured ones, and the rest within 18%.", "The remaining notes are on the crystal's structure and ground state.", "r²SCAN can give a metal moments that are too large, or that the real one lacks, and can choose the wrong order.", "r²SCAN's large moments on Mn made several metals' volumes over 5% too large in our tests."], "structure": {"cell": {"a": 2.921}, "sites": [["Mn", "1a", 0, 0, 0], ["Ni", "1b", 0.5, 0.5, 0.5]], "relaxed_in": "r²SCAN", "starting_structure": "a calculated one from the Materials Project"}, "values": {"log_moment_slope_with_log_volume": 0.35, "hydrostatic_bulk_modulus_GPa": 151}, "ground_state": {"method": "r²SCAN", "program": "dft", "energy_above_hull_meV_per_atom": 0, "magnetic_order": "ferromagnetic"}, "notes_on_the_results": {"notes": ["With 2% less and more volume (steps of 0.02 in ln V), and the shape and atoms relaxed, in the same magnetic order, the pressure changes by +3.14 and −2.91 GPa, which is a bulk modulus of 151 GPa.", "The integral of the spin density's size, which is 2.56 μB per atom, changes by −0.74% when squeezed and by +0.66% when stretched, so d ln m/d ln V is 0.35. The net moment changes by −0.031 and +0.025 μB per formula unit."]}, "run_times": {"this_property": ["r²SCAN relaxation in a fixed cell, 3 runs (2 atoms, 8,788 k-points, spin-polarised, 1 step): 9 to 32 s each on 4 vCPUs (AMD EPYC), summing to 71 s."]}}